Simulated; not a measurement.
{"formula": "CrCuAl2", "space_group": "P4/mmm", "property": "relaxed structure and formation energy", "method": {"name": "r²SCAN", "program": "dft", "known_error": "On magnetic metals in our tests, it missed measured formation enthalpies by 0.08 eV per atom and volumes by 2% on average. Its competing phases and elements may have used any of our builds. Put on one zero, their energies agreed within 0.13 meV per atom in nine of ten, but about one magnetic run in fifty ended in another state."}, "notes": ["A learned potential took the relaxation's first steps, and DFT finished it. No distortion of lower symmetry was looked for, except any that an order of spins or orbitals brings, so the crystal may be unstable against one.", "The hull is built from a list of measured and predicted phases of these elements, in the same method. Most of those were relaxed by a learned potential and then loosely by DFT, which in a few left the potential's cell as it was.", "In our tests the cohesive energies of 22 transition metals missed by 0.4 eV per atom on average, and a compound carries its elements' errors in proportion.", "The states at the Fermi level are averaged over about 0.1 eV.", "The formation energy is relative to antiferromagnetic bcc Cr, fcc Cu and fcc Al.", "Our list of phases has no other structure of this formula, so none was compared.", "r²SCAN puts the magnetic metals Cr, Fe and Co too low in energy beside many of their compounds, so one that has been made can seem unstable, most of all where that element is among its competing phases. In our tests, the formation energies of CoSb, Co₂P, Zr₂Co, HfCo₂, FeGe, FeSi and Cr₃Si lay about 0.1 to 0.2 eV per atom above measured ones, but those of Pt's alloys with Cr or Fe (CrPt₃, FePt, FePt₃ and Fe₃Pt) lay about as far below.", "r²SCAN can give a metal moments that are too large, or that the real one lacks, and can choose the wrong order."], "structure": {"cell": {"a": 2.891, "c": 6.547}, "sites": [["Cr", "1a", 0, 0, 0], ["Cu", "1b", 0, 0, 0.5], ["Al", "2h", 0.5, 0.5, 0.2622]], "relaxed_in": "r²SCAN", "before_relaxation": {"source": "a calculated one from the Alexandria database", "space_group": "P4/mmm", "cell": {"a": 2.906, "c": 6.433}, "sites": [["Cr", "1a", 0, 0, 0], ["Cu", "1b", 0, 0, 0.5], ["Al", "2h", 0.5, 0.5, 0.2484]]}}, "values": {"formation_energy_eV_per_atom": -0.187, "energy_above_hull_meV_per_atom": 47, "cohesive_energy_eV_per_atom": 3.83, "band_gap_eV": 0.0, "states_at_fermi_level_per_eV_per_atom": 0.27, "unenhanced_sommerfeld_coefficient_mJ_per_K2_per_mol_of_atoms": 0.64, "density_g_per_cm3": 5.14, "volume_Å3_per_atom": 13.68, "magnetic_order": "antiferromagnetic", "kind_of_order_is_decided_in_this_method": true, "net_moment_μB_per_formula_unit": 0.0, "dimensions_of_bonding": 3, "is_polar": false, "nearest_neighbours_Å": {"Cu–Al": 2.57, "Cr–Al": 2.67}, "neighbours": {"Cr": "8 Al at 2.67 Å and 4 Cr at 2.89 Å", "Cu": "8 Al at 2.57 Å and 4 Cu at 2.89 Å", "Al": "4 Cu at 2.57 Å, 4 Cr at 2.67 Å and 4 Al at 2.89 Å"}, "shortest_distances_of_other_pairs_Å": {"Cr–Cu": 3.27}, "lowest_mixture_of_other_formulas": [{"formula": "CrAl", "space_group": "Pm-3m", "share_of_atoms": 0.5, "formation_energy_eV_per_atom": -0.232, "structure_is_by_analogy": true}, {"formula": "CuAl", "space_group": "C2/m", "share_of_atoms": 0.5, "formation_energy_eV_per_atom": -0.238, "structure_is_from": "the Materials Project"}], "energy_above_that_mixture_meV_per_atom": 47}, "notes_on_the_results": {"notes": ["Its electrons could fill whole bands, but these overlap the next by at least 1.42 eV."]}, "run_times": {"relaxation_and_ground_state": ["The learned potential PET-OMat, first guess at the structure, which DFT may not use (4 atoms): 10 s on 4 vCPUs (AMD EPYC).", "r²SCAN single point, 16 runs: from 6 s (4 atoms, 192 k-points, spin-polarised) to 19 s (8 atoms, 288 k-points, spin-polarised, light settings) on 4 vCPUs (Intel Xeon), summing to 3.1 min.", "r²SCAN single point (16 atoms, 150 k-points, spin-polarised, light settings): 5 s on 16 vCPUs (AMD EPYC).", "r²SCAN relaxation, 2 runs (4 atoms, 648 k-points, spin-polarised): 17 s (5 steps) and 23 s (8 steps) on 4 vCPUs (Intel Xeon).", "r²SCAN relaxation, 6 runs (spin-polarised): from 5 s (8 atoms, 384 k-points, 6 steps) to 27 s (8 atoms, 360 k-points, 9 steps) on 16 vCPUs, summing to 68 s.", "r²SCAN single point with band energies (8 atoms, 810 k-points, bands at 193 k-points, spin-polarised): 18 s on 16 vCPUs (Intel Xeon).", "Together these used 40 vCPU-minutes."]}}